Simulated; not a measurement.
{"formula": "Mg8Rh2Pt", "space_group": "C2/m", "property": "optical response and colour of a metal", "method": {"name": "r²SCAN", "program": "dft", "known_error": "In our tests on 21 metals, its reflectance near 633 nm missed the measured one by 4 percentage points in the median, but by 19 to 28 in copper, TiN and AuAl₂, and in an earlier test by 38 in VN."}, "notes": ["The spectrum is that of independent particles, without local fields or spin–orbit coupling. The free electrons' damping isn't calculated, but taken as 0.1 eV. The transitions between bands are smeared by 0.1 eV, and their lifetimes, which would smooth peaks and dips, are left out.", "A reflectance is a flat surface's at normal incidence, and the colour is that of its mirror reflection in daylight. They and ε are means over polarisations. The film is free-standing and has that mean ε, and the sunlight is AM1.5G. The sphere is far smaller than the wavelength, and a value for a range is a mean over photon energy.", "The lowest plasmon is taken as the first energy at which ε₁ rises through zero with an ε₂ under 2, or under 5 if that zero is sharp. The strongest peak of energy loss can lie far higher. Over 8 eV ε₁ often grazes zero, so the plasmon can be many eV wide, and another zero could have counted. Its energy hasn't been tested against measurement."], "values": {"unscreened_plasma_energy_of_free_electrons_eV": 4.89, "least_unscreened_plasma_energy_over_polarisations_eV": 4.7, "polarisation_of_plasmon_and_onset": "none, as they are those of the mean ε", "lowest_plasmon_eV": 13.26, "interband_onset_eV": null, "reflectance_percent": {"450 nm": 56, "550 nm": 56, "633 nm": 60, "650 nm": 61}, "permittivity_at_633_nm": {"ε1": -6.8, "ε2": 14}, "interband_ε2": {"0.5 eV": 61, "0.75 eV": 50, "1 eV": 37, "1.25 eV": 26, "1.5 eV": 18, "2 eV": 14, "3 eV": 10, "5 eV": 4.3}, "plasmonic_quality_−ε1/ε2_at_633_nm": 0.47, "colour_CIELAB": {"L*": 80, "a*": 3, "b*": 1, "C*": 3}, "sunlight_absorbed_by_an_opaque_piece_percent": 34, "daylight_through_a_10_nm_film_percent": 31, "width_of_hyperbolic_range_eV": 0.0, "absorption_of_a_small_sphere_in_water_um2_per_um3": {"400 to 700 nm": 20, "700 to 1350 nm": 5.1}, "mean_interband_ε2_from_800_to_2500_nm": 38}, "structure": {"cell": {"a": 14.073, "b": 4.457, "c": 6.797, "beta": 115.76}, "sites": [["Mg", "4i", 0.1201, 0, 0.4429], ["Mg", "4i", 0.1721, 0, 0.9129], ["Mg", "4i", 0.3442, 0, 0.7893], ["Mg", "4i", 0.4676, 0, 0.2684], ["Rh", "4i", 0.2946, 0, 0.348], ["Pt", "2a", 0, 0, 0]], "relaxed_in": "r²SCAN", "starting_structure": "a calculated one from the Alexandria database"}, "ground_state": {"method": "r²SCAN", "program": "dft", "energy_above_hull_meV_per_atom": 35, "magnetic_order": "none"}, "notes_on_the_results": {"notes": ["The free electrons' plasma energy is 4.89 eV (5.0 along b, 5.0 perpendicular to the ab plane and 4.7 along a). With the transitions between bands, the lowest plasmon lies at 13.26 eV, where the mean ε₁ rises through zero and ε₂, with the free electrons' part, is 0.80.", "The mean ε₂ of the transitions between bands is already over 1 at 0.3 eV, the lowest energy that is looked at, so no onset is given. A clear window, in which it stays under 1 just above the plasmon, is looked for only where the plasmon lies under 5 eV.", "At 633 nm, depending on the polarisation, the reflectance runs from 57 to 63%, a contrast of 6 points.", "The absorption of a small sphere of it in water has no strong, clear peak between 0.5 and 5 eV, but rises to 121 μm² per μm³ by 5 eV. The sphere's plasmon needs ε₁ near −3.5 and a small ε₂."]}, "run_times": {"this_property": ["r²SCAN single point with independent-particle optics (11 atoms, 320 k-points, 80-point k-mesh for the optics, 140 bands, k·p interpolation between the k-points): 32 s on 16 vCPUs (AMD EPYC)."]}}